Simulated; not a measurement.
{"formula": "Ca2YbRuO6", "space_group": "P2_1/c", "property": "altermagnetism and spin splitting", "method": {"name": "r²SCAN", "program": "dft", "known_error": "Its classing of a given order agreed with a second analysis for all 137 antiferromagnets in our tests, and r²SCAN overstated the largest splitting by 40% in the one metal that we set against photoemission (Yang et al., arXiv:2405.12575)."}, "notes": ["A mean splitting is over a k-mesh with points where symmetry allows no splitting, which in our tests made it typically 5% too low, and can hide most of a small one.", "The remaining notes are on the crystal's structure and ground state.", "r²SCAN binds trivalent Yb too weakly, by about 0.6 eV for each Yb atom beyond its usual error, and divalent YbCl₂ by 0.4, in our tests against measurement. It also puts Yb's filled 4f levels too high, which narrows the gap of a compound of divalent Yb or closes it.", "Beside the open 4f shell of trivalent Ce, Eu or Yb, the gap in r²SCAN usually opens at the 4f levels, and was 4 to 8 times too narrow in our tests on five oxides.", "With spin–orbit coupling a gap in r²SCAN is usually too narrow, so it needn't be nearer the real one than the gap without.", "The magnetic orders were compared without spin–orbit coupling, which is strong on Ru, and can change which is lowest.", "r²SCAN can choose the wrong magnetic order, or give one to a crystal that really has none."], "structure": {"cell": {"a": 5.507, "b": 5.728, "c": 9.623, "beta": 124.75}, "sites": [["Ca", "4e", 0.264, 0.0568, 0.7486], ["Yb", "2a", 0, 0, 0], ["Ru", "2d", 0.5, 0, 0.5], ["O", "4e", 0.1602, 0.0397, 0.2658], ["O", "4e", 0.2653, 0.6872, 0.052], ["O", "4e", 0.3762, 0.2165, 0.0582]], "relaxed_in": "r²SCAN", "starting_structure": "a calculated one from the Open Quantum Materials Database"}, "values": {"is_altermagnet": true, "largest_spin_moment_within_a_sphere_μB": 1.58, "wave_type": "d", "mean_splitting_in_the_top_1_eV_of_filled_states_eV": 0.024, "mean_splitting_in_the_bottom_1_eV_of_empty_states_eV": 0.014, "largest_splitting_in_those_filled_states_eV": 0.149, "is_clearly_below_other_sorts_of_order": true, "best_other_order_less_best_altermagnet_meV_per_magnetic_atom": 1.4}, "ground_state": {"method": "r²SCAN", "program": "dft", "energy_above_hull_meV_per_atom": 0, "magnetic_order": "antiferromagnetic"}, "notes_on_the_results": {"notes": ["In the calculated order, Ru spins are parallel out to 5.51 Å, and opposed in all of the Ru–Ru pairs at 5.60 Å and in none at 5.73 Å. In the calculated order, Yb spins are parallel out to 5.51 Å, and opposed in all of the Yb–Yb pairs at 5.60 Å and in none at 5.73 Å. The real crystal's pattern can be another.", "It is an altermagnet, of d-wave type. No translation or inversion takes one spin's atoms to the other's, but a twofold screw rotation does. So the two spins' bands are split, with a sign that changes across two surfaces through Γ. Of the orders that were searched, the best that isn't an altermagnet lies 3.8 meV per Yb or Ru atom higher. That compares the best order of each sort on the structure and k-points of the search's rougher runs, and so leaves out what each gains by relaxing. An order that alternates from cell to cell is no altermagnet. For each of the 7 distinct ways to double the cell, the one that is most like this order was also run, with no atom moved from this order's own relaxed structure. The lowest of those, which alternates across the (1 1 −1) planes, lies 1.4 meV per Yb or Ru atom higher. The energy that is given for the best other order counts the lowest of the doubled cells too.", "The splittings leave out spin–orbit coupling, and are between each band and the same band of the other spin at its k-point. The largest splitting found in the top 1 eV of the filled states is 0.15 eV, between −0.55 and −0.40 eV from the valence top, at a point near k = (0.2, 0.33, −0.2). Bands are paired in order of energy, which understates a splitting where they cross. Here k is in the reciprocal axes of the conventional cell."]}, "run_times": {"this_property": ["r²SCAN single point, 7 runs (spin-polarised): from 5.3 min to 30 min (both of those: 40 atoms, 48 k-points) on 16 vCPUs (AMD EPYC), summing to 84 min.", "r²SCAN single point (40 atoms, 48 k-points, spin-polarised): 43 min on 32 vCPUs (Intel Xeon).", "r²SCAN single point, with its SCF unconverged, 3 runs (40 atoms, 48 k-points, spin-polarised): 5.9 to 7.5 min each on 16 vCPUs (AMD EPYC), summing to 20 min.", "Together these used 50 vCPU-hours."]}}